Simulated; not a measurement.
{"material": "amorphous Ni₈₃B₁₇", "nominal_atomic_percent": {"B": 17.0, "Ni": 83.0}, "how_its_cells_were_made": "The learned potential PET-MAD-S 1.6 cooled 6 melts of about 100 atoms (starting temperature 2400 to 2600 K) at 65 to 71 K/ps, with its pressure corrected to DFT's, to 45% of their starting temperature, and then to 300 K in a few ps. VASP, in r²SCAN at one k-point, with collinear spin from a ferromagnetic start, then relaxed each glass's atoms and volume at 0 K. So fast a quench leaves more disorder than a real glass has, and the composition may really crystallise or unmix.", "cell": "Number 5 of 6. One cell's values scatter about the glass's.", "atoms_in_the_cell": {"B": 18, "Ni": 85}, "structure": {"method": "A learned potential's quench, relaxed in r²SCAN by VASP.", "cubic_cell_side_angstrom": 10.034, "positions_angstrom": {"B": [[8.21, 5.33, 7.13], [10.03, 1.63, 9.94], [2.22, 8.07, 1.85], [4.05, 8.11, 9.29], [6.79, 7.05, 0.18], [9.93, 7.1, 5.26], [7.74, 0.39, 3.33], [2.38, 4.05, 4.02], [5.17, 1.62, 4.8], [1.32, 7.24, 8.22], [5.62, 8.53, 2.81], [7.83, 9.08, 8.57], [2.75, 9.05, 4.86], [5.73, 7.7, 5.93], [5.26, 4.09, 9.71], [7.52, 3.82, 1.83], [0.5, 9.89, 6.66], [5.6, 4.64, 4.43]], "Ni": [[5.98, 8.76, 9.61], [5.19, 2.52, 8.52], [2.42, 7.13, 0.11], [3.99, 0.53, 8.94], [6.58, 4.6, 8.13], [5.67, 0.7, 3.07], [9.3, 9.13, 2.71], [7.05, 8.92, 6.71], [5.67, 0.99, 0.52], [2.9, 2.32, 7.74], [4.04, 4.56, 8.15], [7.66, 6.85, 5.73], [8.99, 3.45, 3.2], [1.92, 1.22, 0.47], [9.94, 1.14, 1.8], [3.6, 7.43, 5.51], [4.27, 3.08, 3.68], [9.36, 3.27, 0.82], [7.05, 7.14, 2.14], [5.07, 9.32, 5.02], [1.77, 9.88, 2.47], [3.74, 5.21, 0.43], [1.61, 2.15, 3.16], [1.13, 4.94, 0.72], [0.74, 3.46, 4.87], [8.97, 2.48, 8.4], [0.76, 1.87, 6.54], [1.29, 7.94, 3.87], [4.82, 7.3, 1.26], [0.7, 9.13, 0.42], [1.41, 8.11, 6.34], [4.96, 5.18, 2.54], [3.23, 6.81, 7.72], [5.59, 6.87, 4.12], [5.29, 5.91, 6.51], [7.04, 4.45, 5.77], [2.79, 2.36, 5.39], [8.46, 8.13, 0.35], [2.72, 3.83, 2.03], [6.53, 0.58, 8.31], [8.81, 5.5, 1.48], [2.46, 4.36, 6.47], [3.75, 5.28, 4.61], [4.88, 3.44, 6.05], [9.73, 8.66, 8.12], [1.16, 0.24, 4.77], [9.84, 6.44, 7.12], [0.49, 7.15, 1.76], [2.32, 8.9, 8.56], [7.15, 2.93, 9.84], [6.93, 2.45, 7.04], [2.72, 6.22, 2.52], [3.45, 0.68, 4.04], [8.7, 0.59, 7.09], [3.7, 8.39, 3.19], [1.7, 5.26, 8.52], [3.54, 9.3, 0.85], [8.82, 4.82, 9.04], [3.47, 2.92, 10.0], [7.61, 1.8, 1.92], [8.39, 0.51, 9.87], [9.23, 8.93, 5.36], [9.18, 5.12, 5.12], [2.72, 0.13, 6.59], [4.72, 8.7, 7.45], [4.87, 1.07, 6.63], [9.26, 1.29, 4.09], [6.66, 2.86, 3.97], [7.2, 8.69, 4.08], [0.71, 5.01, 3.03], [6.54, 5.19, 0.67], [1.14, 3.09, 9.15], [3.72, 1.5, 1.87], [8.69, 2.78, 5.72], [5.49, 3.11, 1.53], [5.26, 6.5, 8.99], [7.06, 0.83, 5.24], [0.02, 6.71, 9.57], [0.87, 0.7, 8.48], [9.0, 6.92, 3.56], [0.1, 4.1, 7.13], [7.06, 9.46, 1.69], [7.64, 7.0, 8.32], [7.28, 5.15, 3.41], [1.48, 5.89, 5.11]]}}, "density": {"method": "The volume that VASP's r²SCAN gave after the learned potential's quench.", "known_error": "Against 31 measured amorphous metals it was 3% high on average, and its root-mean-square error in a change was 9%.", "g_per_cm3": 8.52}}